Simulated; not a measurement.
{"formula": "CeHfFe2H6", "space_group": "R-3m", "property": "electric field gradients and quadrupole couplings", "method": {"name": "r²SCAN", "program": "dft", "known_error": "In our tests on 74 crystals, none a known magnet or with a U, 83 quadrupole couplings lay typically 10% from the measured ones, but small ones can be far off, and in four salts with nearly degenerate d orbitals Fe's Mössbauer splittings were mostly 1.6 to 3 times too large."}, "notes": ["The gradients are for atoms at rest. Vzz is the tensor's principal value of largest size. A coupling is the size of eQVzz/h, for the isotope's tabulated quadrupole moment Q (Stone, IAEA, INDC(NDS)-0833, 2021).", "Spin–orbit coupling is left out, which can move the gradients at and beside Ce and Hf. In our tests it moved some heavy elements' by next to nothing, and Bi's in Bi₂Se₃ by over half.", "Our tests had no ²H.", "The remaining notes are on the crystal's structure and ground state.", "r²SCAN leaves the 4f electron of trivalent Ce at the Fermi level, which can make an insulator a metal. A partly filled 4f shell has several states in r²SCAN, and a calculation can end in one that is up to 0.1 eV per atom above the lowest.", "Beside the open 4f shell of trivalent Ce, Eu or Yb, the gap in r²SCAN usually opens at the 4f levels, and was 4 to 8 times too narrow in our tests on five oxides.", "r²SCAN can choose the wrong magnetic order, or give one to a crystal that really has none.", "r²SCAN puts the magnetic metals Cr, Fe and Co too low in energy beside many of their compounds, so this crystal's energy above the hull may be too high."], "caution": "The crystal's structure or ground state is in some doubt; see the notes after the results.", "structure": {"cell": {"a": 4.456, "c": 16.417}, "sites": [["Ce", "3a", 0, 0, 0], ["Hf", "3b", 0, 0, 0.5], ["Fe", "6c", 0, 0, 0.2096], ["H", "18h", 0.1636, 0.8364, 0.4004]], "relaxed_in": "r²SCAN", "starting_structure": "a calculated one from the Alexandria database"}, "values": {"sites": {"Ce": {"Vzz_1e21_V_per_m2": null}, "Hf": {"Vzz_1e21_V_per_m2": 16.4, "asymmetry": 0.0, "isotope": "177Hf", "quadrupole_coupling_size_MHz": 1340, "highest_NQR_line_MHz": 287}, "Fe": {"Vzz_1e21_V_per_m2": 5.85, "asymmetry": 0.0}, "H": {"Vzz_1e21_V_per_m2": 0.65, "asymmetry": 0.48, "Vzz_axis": "towards a neighbouring Fe", "isotope": "2H", "quadrupole_coupling_size_MHz": 0.045, "highest_NQR_line_MHz": 0.039}}}, "ground_state": {"method": "r²SCAN", "program": "dft", "energy_above_hull_meV_per_atom": 91, "magnetic_order": "ferrimagnetic"}, "notes_on_the_results": {"notes": ["In 10²¹ V/m², Vzz comes out as −1.72 (asymmetry 0.00) at Ce. That isn't given as a value, since the f shell may be partly filled, and this calculation can't be relied on for which of its orbitals are filled.", "The gradients are those of the magnetic state, whose order, uneven filling of the orbitals or slight distortion can give a site a gradient or an asymmetry that the structure's symmetry forbids. Where it makes a site's atoms differ, the largest is given. Vzz runs from +0.56 to +0.65 at H and from +0.73 to +5.85 at Fe. An NQR line leaves out the hyperfine field of that order, which would split it.", "The remaining notes are on the crystal's structure and ground state.", "In its magnetic order, a distortion shifts atoms by up to 0.03 Å, which is averaged out in the structure that is given."]}, "run_times": {"this_property": ["r²SCAN single point with electric field gradients (10 atoms, 500 k-points, spin-polarised): 59 s on 4 vCPUs (AMD EPYC)."]}}